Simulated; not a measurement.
{"formula": "C4H4O2N2", "space_group": "P2_1/c", "property": "effective masses", "method": {"name": "r²SCAN+rVV10 without spin–orbit coupling or phonons, as the bare bands' conductivity masses, averaged over each edge's carriers at 300 K", "program": "The DFT code and BoltzTraP2 26.3.1"}, "notes": ["A carrier's mass is the harmonic mean over directions.", "The distance to the next band is the least at one k-point, among the states within 0.1 eV of the edge.", "Coordinates of k are in the reciprocal axes of the conventional cell.", "The remaining notes are on the crystal's structure and ground state.", "In a crystal of molecules, the gap in r²SCAN+rVV10 was typically 35 to 45% narrower than by G₀W₀ in our tests."], "caution": "Some of these results are doubtful; see the notes after them.", "structure": {"cell": {"a": 3.682, "b": 11.056, "c": 5.42, "beta": 92.35}, "sites": [["C", "4e", 0.0829, 0.1153, 0.4394], ["C", "4e", 0.13, 0.5461, 0.2177], ["H", "4e", 0.1637, 0.2073, 0.3974], ["H", "4e", 0.2469, 0.579, 0.392], ["O", "4e", 0.4181, 0.1349, 0.8052], ["N", "4e", 0.2154, 0.0697, 0.6582]], "relaxed_in": "r²SCAN+rVV10", "starting_structure": "a measured one from the Crystallography Open Database"}, "values": {"electron_mass_mₑ": 2.4, "electron_masses_by_direction_mₑ": {"at 11° from the normal to the ab plane": 1.1, "at 11° from a": 3.4, "along b": 31}, "electron_density_of_states_mass_mₑ": 5.5, "effective_density_of_conduction_states_at_300_K_per_cm3": 3.3e+20, "conduction_bottom_at": "zone-boundary point k = (0.5, 0.5, −0.5)", "distance_to_the_next_conduction_band_eV": 0.0, "hole_mass_mₑ": 3.6, "hole_masses_by_direction_mₑ": {"along a": 1.3, "along c": 28, "along b": 32}, "hole_density_of_states_mass_mₑ": 8.4, "effective_density_of_valence_states_at_300_K_per_cm3": 6.1e+20, "valence_top_at": "zone-boundary point k = (0.5, 0, 0)", "distance_to_the_next_valence_band_eV": 0.0}, "ground_state": {"method": "r²SCAN+rVV10", "program": "dft", "energy_above_hull_meV_per_atom": 534, "magnetic_order": "none"}, "notes_on_the_results": {"notes": ["Two bands meet at the conduction bottom, to within 5 meV.", "Two bands meet at the valence top, to within 5 meV.", "The remaining notes are on the crystal's structure and ground state.", "Another structure of this formula, a measured one (COD 2233232) in space group Pna2_1, made of separate C₄H₄O₂N₂ molecules whose atoms are bonded differently, lies 386 meV per atom below the crystal."], "on_the_method": {"known_error": "We have no test on crystals of molecules or on bands as narrow as its holes', whose masses depend strongly on the functional, and whose real carriers often hop as small polarons."}}, "run_times": {"this_property": ["r²SCAN+rVV10 single point with band energies, 5 runs (24 atoms, 36 k-points): from 8 s (bands at 84 k-points) to 11 s (bands at 320 k-points) on 16 vCPUs (AMD EPYC), summing to 50 s.", "r²SCAN+rVV10 single point with band energies (24 atoms, 36 k-points, bands at 5 k-points): 9 s on 4 vCPUs (AMD EPYC).", "BoltzTraP2, band interpolation and Boltzmann transport (24 atoms, 4 bands, 590 irreducible k-points): 28 s on 4 vCPUs (AMD EPYC).", "Together these used 16 vCPU-minutes."]}}